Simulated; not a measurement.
{"formula": "Li4Ca3Sn2N6", "space_group": "C2/m", "property": "relaxed structure and formation energy", "method": {"name": "r²SCAN", "program": "dft", "known_error": "On compounds other than oxides and halides in our tests, it missed measured formation enthalpies by 0.06 eV per atom and volumes by 1.6% on average. Its competing phases and elements may have used any of our builds. Put on one zero, their energies agreed within 0.13 meV per atom in nine of ten, but about one magnetic run in fifty ended in another state."}, "notes": ["The values with spin–orbit coupling rest on a further run, with no atom moved. All the others leave it out.", "The hull is built from a list of measured and predicted phases of these elements, in the same method. Most of those were relaxed by a learned potential and then loosely by DFT, which in a few left the potential's cell as it was.", "A label such as Ca1 counts that element's sites, in the structure's order.", "The formation energy is relative to bcc Li, fcc Ca, grey Sn and N₂ molecules.", "Our list of phases has no other structure of this formula, so none was compared.", "The gap in r²SCAN is typically 20 to 30% too narrow, by our tests."], "values": {"formation_energy_eV_per_atom": -0.593, "energy_above_hull_meV_per_atom": 23, "cohesive_energy_eV_per_atom": 3.78, "band_gap_eV": 1.82, "gap_is_direct": true, "least_direct_gap_eV": 1.82, "density_g_per_cm3": 3.85, "volume_Å3_per_atom": 13.49, "magnetic_order": "none", "formation_energy_with_spin_orbit_eV_per_atom": -0.592, "band_gap_with_spin_orbit_eV": 1.82, "least_direct_gap_with_spin_orbit_eV": 1.82, "dimensions_of_bonding": 3, "is_polar": false, "nearest_neighbours_Å": {"Li–N": 1.92, "Sn–N": 2.02, "Ca–N": 2.43}, "neighbours": {"Li": "4 N (3 at 1.92 to 2.15 and 1 at 2.69 Å) and 2 Li at 2.26 and 2.33 Å [LiN₄ tetrahedron, uneven bonds, angles 91 to 122°]", "Ca1": "6 N (2 at 2.58 and 4 at 2.73 Å) [CaN₆ octahedron, angles 79 to 101°]", "Ca2": "6 N (2 at 2.43, 2 at 2.56 and 2 at 3.09 Å) and 2 Li at 2.91 Å", "Sn": "4 N (2 at 2.02, 1 at 2.12 and 1 at 2.24 Å), 2 Li at 2.75 Å and 1 Sn at 2.83 Å [SnN₄ tetrahedron, uneven bonds, angles 99 to 120°]", "N1": "2 Sn at 2.12 and 2.24 Å (81° apart), 3 Ca (2 at 2.56 and 1 at 2.58 Å) and 2 Li at 2.69 Å", "N2": "3 Li (1 at 1.92, 1 at 2.02 and 1 at 2.15 Å), 1 Sn at 2.02 Å and 3 Ca (1 at 2.43, 1 at 2.73 and 1 at 3.09 Å)"}, "shortest_distances_of_other_pairs_Å": {"Ca–Sn": 3.11, "Ca–Ca": 3.49}, "lowest_mixture_of_other_formulas": [{"formula": "Ca4SnN4", "space_group": "P-1", "share_of_atoms": 0.45, "formation_energy_eV_per_atom": -0.89, "structure_is_from": "the Materials Project"}, {"formula": "Li2SnN2", "space_group": "P-3m1", "share_of_atoms": 0.417, "formation_energy_eV_per_atom": -0.375, "structure_is_from": "the Materials Project"}, {"formula": "Li3N", "space_group": "P6/mmm", "share_of_atoms": 0.133, "formation_energy_eV_per_atom": -0.446, "structure_is_from": "the Materials Project"}], "energy_above_that_mixture_meV_per_atom": 23}, "structure": {"cell": {"a": 5.894, "b": 11.01, "c": 6.255, "beta": 94.18}, "sites": [["Li", "8j", 0.1348, 0.3079, 0.8805], ["Ca", "2a", 0, 0, 0], ["Ca", "4h", 0, 0.165, 0.5], ["Sn", "4i", 0.3956, 0, 0.6963], ["N", "4i", 0.2532, 0, 0.3552], ["N", "8j", 0.2225, 0.3417, 0.1934]], "relaxed_in": "r²SCAN", "before_relaxation": {"source": "a guess, made by putting other elements into a known structure and scaling its cell", "space_group": "C2/m", "cell": {"a": 6.054, "b": 10.469, "c": 6.271, "beta": 91.68}, "sites": [["Li", "8j", 0.1396, 0.3231, 0.8745], ["Ca", "2a", 0, 0, 0], ["Ca", "4h", 0, 0.1804, 0.5], ["Sn", "4i", 0.3803, 0, 0.6774], ["N", "4i", 0.2856, 0, 0.353], ["N", "8j", 0.2191, 0.3447, 0.2041]]}}, "notes_on_the_results": {"notes": ["DFT reaches this structure both by itself and after a learned potential has taken the relaxation's first steps. No distortion of lower symmetry was looked for, except any that an order of spins or orbitals brings, so the crystal may be unstable against one.", "Through its 4 N, Li shares edges with 2 Li, 3 Ca and 1 Sn, and corners with 3 Li (Li–N–Li 104°), 6 Ca and 3 Sn. Through its 6 N, Ca1 shares edges with 4 Li, 4 Ca and 2 Sn, and corners with 8 Li, 4 Ca (Ca–N–Ca 166°) and 4 Sn. Through its 6 N, Ca2 shares edges with 4 Li, 5 Ca and 2 Sn, and corners with 8 Li, 2 Ca (Ca–N–Ca 166°) and 4 Sn. Through its 4 N, Sn shares edges with 2 Li, 3 Ca and 1 Sn, and corners with 6 Li and 6 Ca.", "No moments survive from a start with parallel spins.", "The band gap is direct, at Γ."]}, "run_times": {"relaxation_and_ground_state": ["The learned potential PET-MAD, first guess at the structure, which DFT may not use (15 atoms): 14 s on 4 vCPUs (Intel Xeon).", "r²SCAN single point, 3 runs (15 atoms): from 13 s (36 k-points) to 19 s (45 k-points, spin-polarised) on 4 vCPUs (Intel Xeon), summing to 47 s.", "r²SCAN single point (15 atoms, 200 k-points): 6 s on 16 vCPUs (AMD EPYC).", "r²SCAN relaxation (15 atoms, 45 k-points, 6 steps): 9 s on 16 vCPUs (Intel Xeon).", "r²SCAN relaxation (15 atoms, 32 k-points, 6 steps): 15 s on 4 vCPUs (Intel Xeon).", "r²SCAN single point with band energies (15 atoms, 45 k-points, bands at 110 k-points): 5 s on 16 vCPUs (AMD EPYC).", "r²SCAN single point with band energies (15 atoms, 45 k-points, bands at 5 k-points): 10 s on 4 vCPUs (Intel Xeon).", "r²SCAN+SOC single point with band energies (15 atoms, 36 k-points, bands at 10 k-points): 5 s on 16 vCPUs (AMD EPYC).", "Together these used 12 vCPU-minutes."]}}